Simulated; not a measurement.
{"property": "charge levels of a point defect", "host": "wurtzite ZnO", "formula": "ZnO", "space_group": "P6_3mc", "defect": "Si on a site of Zn", "symbol": "Si_Zn", "method": "The defects' values and the gaps are calculated by DFT, and not measured. The main ones are the hybrid HSE06's, with PBE0's and r²SCAN's beside them where those were obtained. The program is the DFT code, a plane-wave PAW code, at 420 eV, with one mean-value k-point in each supercell. In every functional the cell is held at r²SCAN's lattice, and the host's sites and the distances between them are r²SCAN's. At each charge r²SCAN relaxed many starts in the small cell (sites, bonds made or broken, spins and random moves), and the best of those in the main cell. HSE06 then relaxed the best few at the charges that might be stable, with further starts where a carrier might settle on one atom. PBE0, whose gap is wider, relaxed HSE06's lowest states again. Charged cells have Kumagai and Oba's correction (Phys. Rev. B 89, 195205), by our own code, with the static permittivity. Band edges are the perfect crystal's in the same functional, a hybrid's from a coarse mesh plus r²SCAN's change to a fine one, and they aren't shifted to the measured gap. As a check of the size, r²SCAN's lowest structures were relaxed again in the large cell. There is no spin–orbit coupling, dispersion term or vibrational energy. Each run's spin is collinear and fixed. Open shells with no net spin were tried only on dangling bonds in a covalent crystal, or where some moments had turned over by themselves. Holes on separate anions were mostly tried only with parallel spins, so their net spin is undecided.", "known_error": "Against 60 measured levels of pairs, most of them in Si and none a deep one in an oxide, this method's HSE06 missed by 0.09 eV on average and by at most 0.42, so close levels or spins may be in the wrong order, and 14 of the 60 came out metastable or at or beyond a band's edge. Against 18 measured binding energies HSE06 missed by 0.21 eV on average and by at most 0.74, nearly always binding too strongly. Other functionals' values weren't checked against measurements. Levels in wide-gap oxides and nitrides are probably less sure, since they move with the share of exact exchange. The large cell moved about 95% of r²SCAN's levels and bindings by 0.09 eV or less, though it tends to move a layered host's further. Searching 61 defects again, with three times the random moves, found a lower state in HSE06 for 5 of them, by 0.2 to 0.5 eV, and at 7 of 183 stable charges.", "definitions": "Each charge has the lowest sites, shape and spin that were found for it, so a level may join states on unlike sites. Levels are thermodynamic. Stable charges, structures and unlabelled values are HSE06's. A level at or just beyond an edge is of a localised state, and may lie inside the real gap, above all where HSE06's is too narrow. Another functional's values are for the same charges, from its own valence band, and may lie outside its own gap. They're left out where no such state was obtained in it, or its lowest isn't counted. A state isn't counted if a carrier has over 30% of its weight spread on the far half of the atoms, so shallow, hydrogen-like levels are missing, and such a donor or acceptor shows as charged across the gap. Nor is one in which the host breaks down at an extreme charge, by joining its anions with more holes than the parts bring or by further atoms leaving their sites, though most that have a milder charge's shape do count, as do most pairs with v_O at +2. Such states weren't searched in full. A state's energy is its cell's less the perfect cell's, with its electrons exchanged at the valence band's top and no reservoir for its atoms. Its nearest atoms are in Å from its middle. An atom's moment is the spin in its share of the cell, which can be a neighbour's dangling bond's. A small v is a vacancy.", "notes_with_values_in_HSE06_unless_they_name_another_method": [], "band_gap_eV": {"HSE06": 2.53, "PBE0": 3.21, "r2SCAN": 1.24}, "stable_charges_in_HSE06": [2], "charge_transition_levels": [], "states": [{"method": "HSE06", "charge": 2, "stable_for_fermi_levels_eV": [0.0, 2.53], "net_spin_μB": 0, "structure": "One Si lies on a 4-fold site of Zn, with 4 O at 1.66 Å.", "energy_eV": {"HSE06": 2675.62}, "of_which_Kumagai_Oba_correction_eV": 0.694, "nearest_atoms": ["Si 0.00 0.00 0.00", "O -1.36 -0.78 -0.53", "O 0.00 1.57 -0.54", "O 1.36 -0.78 -0.53", "O 0.00 0.00 1.66"]}], "search": {"charges_tried": [0, 1, 2], "r2SCAN_relaxations_in_the_small_cell": 161, "r2SCAN_relaxations_in_the_main_cell": 3, "HSE06_relaxations": 1}, "host_crystal": {"lattice": "relaxed in r²SCAN", "primitive_cell_Å": ["3.2351 0.0000 0.0000", "-1.6176 2.8017 0.0000", "0.0000 0.0000 5.2112"], "atoms_Å": ["Zn 0.0000 1.8678 5.2096", "Zn 1.6176 0.9339 2.6040", "O 0.0000 1.8678 1.9767", "O 1.6176 0.9339 4.5823"], "static_permittivity_in_r2SCAN_xx_yy_zz": [8.8, 8.8, 9.7], "supercells": {"small": {"atoms": 72, "nearest_image_Å": 10}, "main": {"atoms": 140, "nearest_image_Å": 12.4, "matrix": [[2, 4, -1], [1, -3, -1], [-4, -3, -1]], "k_point": [0.23, -0.23, 0.25]}, "large": {"atoms": 280, "nearest_image_Å": 16}}}, "run_times": ["search of many r²SCAN relaxations, four at a time, in the small cell, 3 runs (72 atoms): 603 to 823 s each on 16 vCPUs (AMD EPYC).", "r²SCAN relaxation, in the main cell, 4 runs: 40 to 143 s each on 8 vCPUs (AMD EPYC).", "HSE06 band edges, in the primitive cell (4 atoms): 8 s on 32 vCPUs (AMD EPYC).", "r²SCAN band edges, in the primitive cell, 2 runs (4 atoms): 5 to 10 s each on 32 vCPUs (AMD EPYC).", "HSE06 relaxation, in the main cell, 2 runs: 5 to 6 s each on one H100.", "r²SCAN relaxation, in the large cell: 57 s on 32 vCPUs (AMD EPYC).", "r²SCAN relaxation, in the large cell: 5 s on one H100.", "PBE0 relaxation, in the main cell, 2 runs: 5 to 6 s each on one H100.", "PBE0 band edges, in the primitive cell (4 atoms): 7 s on 32 vCPUs (AMD EPYC)."]}